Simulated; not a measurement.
{"material": "amorphous Si₅₀Ca₃₉Mg₁₁ oxide", "family": "silicate glasses and oxynitrides", "design": {"base": "Si", "second": "Mg", "second_percent": 11, "third": "Ca", "third_percent": 39, "fourth": null, "fourth_percent": 0, "nitrogen": 0}, "nominal_atomic_percent": {"Ca": 15.6, "Mg": 4.4, "O": 60.0, "Si": 20.0}, "method": "One cell of this glass, which learned potentials quenched from the melt and DFT then relaxed. One cell's values scatter about the glass's. Springs kept the hot anions from pairing. So fast a quench leaves more disorder than a real glass has, and the composition may really crystallise or unmix. VASP then calculated the cells in r²SCAN+rVV10 at one k-point, without spin. A cell counts as relaxed if no force is over 0.15 eV/Å. A learned potential proposes how the ions follow a strain or a field, and directions in which it slides are pinned. That can leave one cell's modulus a fifth too high. The moduli are Voigt's averages, an upper bound. Neighbours are counted within 1.32 times the cation's usual distance to its three nearest anions, and their means are over the cations. The mean bond length averages each kind of bond's median. The formation energy is from the elements' crystals and molecules, whose runs had their own cutoff and k-meshes, with no correction. The electrons' responses are plain r²SCAN's. The spectrum is of independent electrons on a finer mesh, with the empty bands raised by HSE06's shift. Tauc's line is fitted where α is 30,000 to 200,000 per cm, and no gap is given where it ends well below the cells' lowest transitions. The index is at 633 nm, from ε∞ in a finite field, with that spectrum's dispersion.", "check_against_measurements": {"summary": "Against measurements on dense films and bulk glasses of oxides and oxynitrides, this method's mean error, and its root-mean-square error in a change, were: density 1% low and 5% (45 cases); Young's modulus 18% low and 21% (29 cases); index 1% high and 3% (34 cases); dielectric constant κ 3% low and 37% (76 cases); Tauc gap 13% low and 23% (31 cases, and 1 with no value). Over amorphous materials of all sorts, they were 1% high and 2% for 50 bond lengths, and 1% high and 13% for 53 coordination numbers. No formation energy or thermal conductivity was compared.", "properties": {"density": {"bar": "met", "least_change_taken_as_resolved": "12%"}, "Young's modulus": {"bar": "missed, with an error in a change of 21% (23% among films), against a bar of 11% and 64% for predicting no change", "least_change_taken_as_resolved": "26%"}, "refractive index": {"bar": "missed, with an error in a change of 4.1% among films, against a bar of 3.5% and 19% for predicting no change", "least_change_taken_as_resolved": "7%"}, "dielectric constant κ": {"bar": "missed, with an error in a change of 37% (45% among films), against a bar of 15% and 90% for predicting no change", "least_change_taken_as_resolved": "45%"}, "Tauc gap": {"bar": "missed, with an error in a change of 23%, against a bar of 9% and 39% for predicting no change", "least_change_taken_as_resolved": "26%"}, "mean bond length": {"bar": "missed, with an error in a change of 2.7% among films, against a bar of 2% and 22% for predicting no change", "least_change_taken_as_resolved": "4%"}, "mean coordination number": {"bar": "missed, with an error in a change of 13% (15% among films), against a bar of 10% and 69% for predicting no change", "least_change_taken_as_resolved": "17%"}}}, "atoms_in_the_cell": {"Ca": 16, "Mg": 4, "O": 60, "Si": 20}, "density_g_per_cm3": 2.815, "youngs_modulus_gpa": 81.058, "mean_coordination": 4.925, "mean_bond_length_angstrom": 2.042, "formation_energy_ev_per_atom": -3.187, "bulk_modulus_gpa": 59.28, "shear_modulus_gpa": 31.86, "failures": [], "structure_from_the_learned_potential": {"cubic_cell_side_angstrom": 11.041, "positions_angstrom": {"Ca": [[0.987, 3.578, 0.781], [3.916, 7.402, 2.265], [10.464, 2.143, 9.486], [6.643, 5.25, 8.757], [4.627, 1.705, 6.651], [9.5, 10.531, 7.221], [1.939, 8.299, 10.408], [9.268, 10.721, 1.527], [7.242, 5.903, 1.158], [5.742, 4.223, 4.128], [2.528, 9.97, 5.501], [6.509, 1.199, 3.719], [0.277, 7.279, 6.152], [8.321, 7.623, 3.705], [10.281, 1.826, 4.789], [0.376, 7.286, 2.46]], "Mg": [[1.52, 2.204, 7.013], [2.58, 5.481, 8.448], [4.722, 6.931, 6.748], [7.436, 8.792, 9.606]], "O": [[0.278, 0.674, 7.937], [4.37, 8.927, 9.611], [3.752, 6.978, 0.109], [6.51, 2.803, 5.801], [10.112, 3.834, 2.89], [6.731, 6.805, 7.09], [6.611, 1.741, 8.176], [6.184, 4.312, 10.815], [4.299, 8.615, 5.883], [2.378, 6.286, 6.661], [7.206, 10.388, 2.499], [6.868, 8.688, 5.269], [4.992, 9.338, 3.485], [0.084, 8.302, 0.421], [5.462, 10.994, 5.471], [8.739, 1.625, 2.973], [10.511, 10.673, 5.204], [10.882, 3.115, 7.317], [1.111, 6.386, 9.305], [0.497, 10.816, 2.792], [1.242, 9.258, 7.4], [1.569, 1.868, 5.025], [5.949, 2.805, 2.137], [10.16, 5.593, 7.7], [8.183, 3.595, 1.111], [2.798, 3.785, 7.158], [4.179, 2.372, 4.536], [6.361, 7.2, 10.145], [2.73, 0.474, 7.3], [8.281, 3.702, 7.668], [7.882, 5.273, 3.567], [1.841, 2.221, 10.007], [2.092, 0.617, 0.972], [4.571, 5.23, 5.794], [6.372, 10.554, 9.709], [1.687, 5.453, 2.029], [2.396, 9.121, 1.844], [1.815, 10.549, 9.679], [8.636, 9.036, 0.014], [4.365, 6.362, 8.672], [9.525, 6.844, 9.852], [9.121, 7.825, 6.013], [8.647, 1.368, 6.348], [8.741, 0.651, 9.322], [5.158, 9.778, 0.907], [6.818, 1.717, 10.877], [4.055, 0.536, 10.265], [6.386, 7.753, 2.135], [9.497, 4.142, 5.403], [10.3, 2.037, 0.888], [2.159, 4.706, 4.6], [10.645, 4.367, 10.094], [2.919, 0.351, 3.385], [1.005, 8.674, 4.381], [9.787, 9.086, 3.072], [9.243, 6.822, 1.446], [4.138, 5.249, 2.915], [10.328, 6.236, 4.119], [7.765, 9.153, 7.786], [2.415, 3.013, 2.688]], "Si": [[10.916, 9.777, 3.963], [7.557, 2.359, 6.914], [9.754, 4.166, 7.012], [2.657, 4.651, 3.032], [4.751, 7.303, 9.961], [2.995, 4.937, 5.975], [2.763, 1.938, 3.934], [6.633, 3.085, 0.722], [9.423, 4.94, 3.944], [2.026, 10.629, 2.214], [2.449, 0.827, 10.466], [7.206, 0.948, 9.517], [9.631, 7.779, 0.206], [7.663, 8.046, 6.627], [10.658, 5.761, 9.321], [9.293, 2.734, 1.938], [5.43, 9.448, 5.095], [1.509, 10.696, 8.051], [4.937, 10.238, 10.423], [6.07, 9.332, 2.209]]}}, "structure_relaxed_by_dft": {"cubic_cell_side_angstrom": 11.005, "positions_angstrom": {"Ca": [[0.985, 3.576, 0.771], [3.9, 7.387, 2.277], [10.417, 2.132, 9.448], [6.619, 5.23, 8.727], [4.607, 1.709, 6.636], [9.486, 10.468, 7.195], [1.929, 8.274, 10.4], [9.233, 10.7, 1.507], [7.198, 5.877, 1.169], [5.748, 4.225, 4.121], [2.513, 9.958, 5.474], [6.493, 1.197, 3.723], [0.296, 7.262, 6.122], [8.293, 7.602, 3.687], [10.266, 1.819, 4.781], [0.375, 7.262, 2.45]], "Mg": [[1.525, 2.185, 7.0], [2.562, 5.427, 8.443], [4.69, 6.908, 6.738], [7.419, 8.75, 9.571]], "O": [[0.28, 0.675, 7.903], [4.337, 8.89, 9.568], [3.734, 6.95, 0.129], [6.502, 2.793, 5.777], [10.095, 3.824, 2.875], [6.709, 6.778, 7.07], [6.59, 1.735, 8.154], [6.152, 4.288, 10.769], [4.265, 8.583, 5.864], [2.364, 6.244, 6.662], [7.181, 10.368, 2.491], [6.837, 8.649, 5.241], [4.962, 9.319, 3.473], [0.069, 8.285, 0.428], [5.441, 10.963, 5.463], [8.717, 1.622, 2.975], [10.493, 10.64, 5.19], [10.875, 3.125, 7.295], [1.105, 6.358, 9.306], [0.498, 10.797, 2.775], [1.219, 9.212, 7.375], [1.576, 1.846, 5.012], [5.926, 2.79, 2.142], [10.126, 5.598, 7.67], [8.152, 3.582, 1.11], [2.818, 3.739, 7.132], [4.18, 2.375, 4.524], [6.342, 7.172, 10.12], [2.733, 0.455, 7.287], [8.269, 3.684, 7.653], [7.86, 5.255, 3.553], [1.837, 2.241, 9.938], [2.088, 0.657, 0.962], [4.567, 5.216, 5.774], [6.35, 10.504, 9.665], [1.683, 5.439, 2.012], [2.388, 9.104, 1.799], [1.798, 10.518, 9.659], [8.581, 9.016, 0.037], [4.351, 6.315, 8.657], [9.472, 6.843, 9.815], [9.102, 7.816, 5.987], [8.64, 1.355, 6.338], [8.724, 0.629, 9.295], [5.129, 9.746, 0.896], [6.805, 1.692, 10.853], [4.047, 0.552, 10.213], [6.358, 7.73, 2.138], [9.466, 4.125, 5.384], [10.272, 2.025, 0.875], [2.155, 4.694, 4.582], [10.567, 4.355, 10.064], [2.927, 0.349, 3.363], [1.02, 8.649, 4.347], [9.751, 9.063, 3.05], [9.2, 6.787, 1.451], [4.139, 5.239, 2.904], [10.306, 6.226, 4.11], [7.73, 9.136, 7.756], [2.417, 3.003, 2.67]], "Si": [[10.884, 9.749, 3.941], [7.543, 2.345, 6.895], [9.733, 4.164, 6.99], [2.657, 4.638, 3.016], [4.73, 7.269, 9.939], [2.993, 4.907, 5.96], [2.769, 1.93, 3.916], [6.603, 3.066, 0.719], [9.404, 4.927, 3.93], [2.025, 10.612, 2.187], [2.442, 0.847, 10.417], [7.185, 0.928, 9.488], [9.579, 7.761, 0.217], [7.638, 8.021, 6.601], [10.606, 5.755, 9.295], [9.269, 2.724, 1.931], [5.402, 9.417, 5.081], [1.503, 10.649, 8.028], [4.911, 10.204, 10.374], [6.044, 9.313, 2.198]]}}, "run_times": ["melt and quench on the learned potential PET-MAD-S 1.6 (with VASP's single points, to correct its pressure), 6 runs (100 atoms): 6,251 to 7,120 s each on 4 vCPUs (AMD EPYC).", "r²SCAN+rVV10 relaxation in VASP, 6 runs (100 atoms): 255 to 1,038 s each on 16 vCPUs (AMD EPYC, Intel Xeon).", "r²SCAN response to a field in VASP, 4 runs (100 atoms): 1,024 to 2,214 s each on 16 vCPUs (AMD EPYC, Intel Xeon).", "r²SCAN+rVV10 force constants in VASP, 4 runs (100 atoms): 501 to 854 s each on 16 vCPUs (AMD EPYC, Intel Xeon).", "r²SCAN+rVV10 elastic constants in VASP, 6 runs (100 atoms): 884 to 1,350 s each on 16 vCPUs (AMD EPYC, Intel Xeon).", "HSE06 levels in VASP, 4 runs (100 atoms): 162 to 430 s each on 16 vCPUs (AMD EPYC, Intel Xeon).", "r²SCAN optical spectrum in VASP, 4 runs (100 atoms): 575 to 1,032 s each on 16 vCPUs (AMD EPYC, Intel Xeon)."]}